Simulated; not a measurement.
{"formula": "TlFeO3", "space_group": "Pnma", "property": "infrared spectrum", "method": {"name": "r²SCAN+U (U = 2.5 eV on Fe), from the harmonic vibrations at Γ and the Born charges, with those charges from Berry phases, and with the electronic permittivity in HSE06", "program": "dft", "known_error": "In our tests of r²SCAN on 200 measured infrared and Raman lines of 41 crystals, half of the frequencies were within 1.6% and nine in ten within 7%, soft ones worst, but no intensity was compared with a measurement; none of those tests was on a magnet."}, "notes": ["In our tests HSE06's electronic permittivity was 5% below the measured one in MnO, and 7 to 25% below PBEsol+U's in four oxides.", "By symmetry, the optical modes are 7Ag + 5B1g + 7B2g + 5B3g, seen in Raman spectra alone; 9B1u + 7B2u + 9B3u, seen in infrared spectra alone; and 8Au, seen in neither.", "Only a few kinds of bond are examined in naming a mode's motion, so it may also stretch others.", "The lines are at their harmonic, transverse frequencies. Stability away from Γ wasn't calculated. Intensities are areas, averaged over directions and for a mole of the formula as it's written. A relative one has the largest as 100, and is null where symmetry forbids the line. Brackets give the direction of the field that is absorbed. Only the main shares of the kinetic energy are given.", "The values leave out spin–orbit coupling.", "The remaining notes are on the crystal's structure and ground state.", "In our tests on oxides, the gap in r²SCAN with a U missed measured ones by 0.5 eV on average, and was about as often too wide as too narrow.", "r²SCAN+U can choose the wrong magnetic order, or give one to a crystal that really has none."], "caution": "Some of these results are doubtful; see the notes after them.", "values": {"infrared_active_lines": 25, "strongest_line_cm-1": 292, "its_intensity_km_per_mol": 942, "total_intensity_km_per_mol": 5203, "highest_polar_longitudinal_frequency_cm-1": 618, "lines": [{"frequency_cm-1": 58, "symmetry": "B2u (∥ b)", "relative_intensity": 37, "raman_active": false, "kinetic_energy": "O 74%"}, {"frequency_cm-1": 67, "symmetry": "Au", "relative_intensity": null, "raman_active": false, "kinetic_energy": "Tl 92%"}, {"frequency_cm-1": 76, "symmetry": "B3u (∥ a)", "relative_intensity": 2, "raman_active": false, "kinetic_energy": "Tl 81%"}, {"frequency_cm-1": 82, "symmetry": "Ag", "relative_intensity": null, "raman_active": true, "kinetic_energy": "Tl 97%"}, {"frequency_cm-1": 83, "symmetry": "B3g", "relative_intensity": null, "raman_active": true, "kinetic_energy": "Tl 95%"}, {"frequency_cm-1": 86, "symmetry": "B1u (∥ c)", "relative_intensity": 0, "raman_active": false, "kinetic_energy": "Tl 84%"}, {"frequency_cm-1": 90, "symmetry": "B2g", "relative_intensity": null, "raman_active": true, "kinetic_energy": "Tl 97%"}, {"frequency_cm-1": 110, "symmetry": "Ag", "relative_intensity": null, "raman_active": true, "kinetic_energy": "Tl 77%, O 23%"}, {"frequency_cm-1": 113, "symmetry": "B1g", "relative_intensity": null, "raman_active": true, "kinetic_energy": "Tl 91%"}, {"frequency_cm-1": 132, "symmetry": "B2g", "relative_intensity": null, "raman_active": true, "kinetic_energy": "Tl 98%"}, {"frequency_cm-1": 138, "symmetry": "Au", "relative_intensity": null, "raman_active": false, "kinetic_energy": "O 50%, Fe 43%"}, {"frequency_cm-1": 154, "symmetry": "B2u (∥ b)", "relative_intensity": 2, "raman_active": false, "kinetic_energy": "Fe 75%"}, {"frequency_cm-1": 160, "symmetry": "B1u (∥ c)", "relative_intensity": 14, "raman_active": false, "kinetic_energy": "Fe 39%, O 31%, Tl 30%"}, {"frequency_cm-1": 169, "symmetry": "B3u (∥ a)", "relative_intensity": 5, "raman_active": false, "kinetic_energy": "Fe 54%, Tl 30%, O 16%"}, {"frequency_cm-1": 179, "symmetry": "Au", "relative_intensity": null, "raman_active": false, "kinetic_energy": "Fe 85%"}, {"frequency_cm-1": 188, "symmetry": "Ag", "relative_intensity": null, "raman_active": true, "kinetic_energy": "O 79%, Tl 21%"}, {"frequency_cm-1": 191, "symmetry": "B3u (∥ a)", "relative_intensity": 4, "raman_active": false, "kinetic_energy": "O 64%, Fe 30%"}, {"frequency_cm-1": 193, "symmetry": "B1g", "relative_intensity": null, "raman_active": true, "kinetic_energy": "O 96%"}, {"frequency_cm-1": 199, "symmetry": "Au", "relative_intensity": null, "raman_active": false, "kinetic_energy": "Fe 57%, O 43%"}, {"frequency_cm-1": 216, "symmetry": "B2u (∥ b)", "relative_intensity": 33, "raman_active": false, "kinetic_energy": "Fe 76%, O 22%"}, {"frequency_cm-1": 229, "symmetry": "B1u (∥ c)", "relative_intensity": 4, "raman_active": false, "kinetic_energy": "Fe 87%"}, {"frequency_cm-1": 250, "symmetry": "B3g", "relative_intensity": null, "raman_active": true, "kinetic_energy": "O 95%"}, {"frequency_cm-1": 258, "symmetry": "B1u (∥ c)", "relative_intensity": 64, "raman_active": false, "kinetic_energy": "O 58%, Fe 41%"}, {"frequency_cm-1": 265, "symmetry": "B2g", "relative_intensity": null, "raman_active": true, "kinetic_energy": "O 99%"}, {"frequency_cm-1": 270, "symmetry": "B3u (∥ a)", "relative_intensity": 18, "raman_active": false, "kinetic_energy": "O 64%, Fe 35%"}, {"frequency_cm-1": 278, "symmetry": "Au", "relative_intensity": null, "raman_active": false, "kinetic_energy": "Fe 94%"}, {"frequency_cm-1": 285, "symmetry": "B2u (∥ b)", "relative_intensity": 0, "raman_active": false, "kinetic_energy": "Fe 90%"}, {"frequency_cm-1": 292, "symmetry": "B3u (∥ a)", "relative_intensity": 100, "raman_active": false, "kinetic_energy": "Fe 55%, O 44%", "motion": "stretches Fe–O"}, {"frequency_cm-1": 300, "symmetry": "Ag", "relative_intensity": null, "raman_active": true, "kinetic_energy": "O 97%"}, {"frequency_cm-1": 304, "symmetry": "B1u (∥ c)", "relative_intensity": 1, "raman_active": false, "kinetic_energy": "Fe 78%"}, {"frequency_cm-1": 305, "symmetry": "B3u (∥ a)", "relative_intensity": 8, "raman_active": false, "kinetic_energy": "Fe 70%, O 16%"}, {"frequency_cm-1": 310, "symmetry": "B2u (∥ b)", "relative_intensity": 98, "raman_active": false, "kinetic_energy": "O 77%, Fe 22%", "motion": "stretches Fe–O"}, {"frequency_cm-1": 337, "symmetry": "B1g", "relative_intensity": null, "raman_active": true, "kinetic_energy": "O 97%", "motion": "stretches Fe–O"}, {"frequency_cm-1": 345, "symmetry": "Au", "relative_intensity": null, "raman_active": false, "kinetic_energy": "O 90%", "motion": "stretches Fe–O"}, {"frequency_cm-1": 346, "symmetry": "B2g", "relative_intensity": null, "raman_active": true, "kinetic_energy": "O 98%"}, {"frequency_cm-1": 347, "symmetry": "B1u (∥ c)", "relative_intensity": 43, "raman_active": false, "kinetic_energy": "O 88%"}, {"frequency_cm-1": 392, "symmetry": "B3g", "relative_intensity": null, "raman_active": true, "kinetic_energy": "O 100%", "motion": "stretches Fe–O"}, {"frequency_cm-1": 400, "symmetry": "Ag", "relative_intensity": null, "raman_active": true, "kinetic_energy": "O 100%", "motion": "stretches Fe–O"}, {"frequency_cm-1": 408, "symmetry": "B3u (∥ a)", "relative_intensity": 28, "raman_active": false, "kinetic_energy": "O 92%", "motion": "stretches Fe–O"}, {"frequency_cm-1": 412, "symmetry": "B1u (∥ c)", "relative_intensity": 42, "raman_active": false, "kinetic_energy": "O 88%"}, {"frequency_cm-1": 417, "symmetry": "B1g", "relative_intensity": null, "raman_active": true, "kinetic_energy": "O 100%", "motion": "stretches Fe–O"}, {"frequency_cm-1": 429, "symmetry": "Au", "relative_intensity": null, "raman_active": false, "kinetic_energy": "O 95%", "motion": "stretches Fe–O"}, {"frequency_cm-1": 443, "symmetry": "Ag", "relative_intensity": null, "raman_active": true, "kinetic_energy": "O 99%"}, {"frequency_cm-1": 451, "symmetry": "B3g", "relative_intensity": null, "raman_active": true, "kinetic_energy": "O 100%"}, {"frequency_cm-1": 473, "symmetry": "B2u (∥ b)", "relative_intensity": 2, "raman_active": false, "kinetic_energy": "O 98%", "motion": "stretches Fe–O"}, {"frequency_cm-1": 475, "symmetry": "B1u (∥ c)", "relative_intensity": 3, "raman_active": false, "kinetic_energy": "O 99%"}, {"frequency_cm-1": 479, "symmetry": "B2u (∥ b)", "relative_intensity": 4, "raman_active": false, "kinetic_energy": "O 95%", "motion": "stretches Fe–O"}, {"frequency_cm-1": 479, "symmetry": "B2g", "relative_intensity": null, "raman_active": true, "kinetic_energy": "O 98%"}, {"frequency_cm-1": 480, "symmetry": "Ag", "relative_intensity": null, "raman_active": true, "kinetic_energy": "O 99%"}, {"frequency_cm-1": 500, "symmetry": "B3u (∥ a)", "relative_intensity": 24, "raman_active": false, "kinetic_energy": "O 88%", "motion": "stretches Fe–O"}, {"frequency_cm-1": 504, "symmetry": "B2g", "relative_intensity": null, "raman_active": true, "kinetic_energy": "O 100%"}, {"frequency_cm-1": 514, "symmetry": "B3u (∥ a)", "relative_intensity": 5, "raman_active": false, "kinetic_energy": "O 94%", "motion": "stretches Fe–O"}, {"frequency_cm-1": 530, "symmetry": "B1g", "relative_intensity": null, "raman_active": true, "kinetic_energy": "O 98%", "motion": "stretches Fe–O"}, {"frequency_cm-1": 534, "symmetry": "Au", "relative_intensity": null, "raman_active": false, "kinetic_energy": "O 96%", "motion": "stretches Fe–O"}, {"frequency_cm-1": 555, "symmetry": "B1u (∥ c)", "relative_intensity": 12, "raman_active": false, "kinetic_energy": "O 97%", "motion": "stretches Fe–O"}, {"frequency_cm-1": 609, "symmetry": "B2g", "relative_intensity": null, "raman_active": true, "kinetic_energy": "O 100%", "motion": "stretches Fe–O"}, {"frequency_cm-1": 618, "symmetry": "B3g", "relative_intensity": null, "raman_active": true, "kinetic_energy": "O 100%", "motion": "stretches Fe–O"}]}, "structure": {"cell": {"a": 5.479, "b": 7.826, "c": 5.338}, "sites": [["Tl", "4c", 0.0504, 0.25, 0.4832], ["Fe", "4a", 0, 0, 0], ["O", "4c", 0.4467, 0.25, 0.6125], ["O", "8d", 0.1986, 0.5608, 0.6955]], "relaxed_in": "r²SCAN+U (U = 2.5 eV on Fe)", "starting_structure": "a measured one from the Crystallography Open Database"}, "ground_state": {"method": "r²SCAN+U", "program": "dft", "energy_above_hull_meV_per_atom": 30, "magnetic_order": "antiferromagnetic"}, "notes_on_the_results": {"notes": ["The second strongest line, at 310 cm⁻¹, is 98% as strong as the strongest, so a small error could make them change places.", "The Born charges, as means over directions and each element's atoms, are 3.92 for Tl, 4.11 for Fe and −2.68 for O. A line's dipole needn't follow from the mean Born charges, since their principal values run from −3.47 to −2.06 for O."]}, "run_times": {"this_property": ["r²SCAN+U finite-difference Γ-point phonons with their ground state, 2 runs (20 atoms, spin-polarised): 10 min (96 k-points) and 49 min (392 k-points) on 16 vCPUs (Intel Xeon).", "r²SCAN+U single point with Berry-phase polarisation, 18 runs (20 atoms, 245 k-points, spin-polarised): 25 s to 1.9 min each on 16 vCPUs (Intel Xeon), summing to 22 min.", "HSE06 single point (20 atoms, 36 k-points, spin-polarised): 64 s on 16 vCPUs (Intel Xeon).", "HSE06 DFPT permittivity and Born charges with their ground state (20 atoms, 36 k-points, further k-points of its own for the field's response, spin-polarised): 35 min on 32 vCPUs (Intel Xeon).", "Together these used 41 vCPU-hours."]}}